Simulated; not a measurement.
{"formula": "BN", "space_group": "F-43m", "property": "a dopant's or impurity's charge states, levels and formation energy", "of": {"defect": "Pt on B's site"}, "series": ["Guests on B's site in BN (F-43m)", "Pt on B's site in different crystals"], "results": {"r²SCAN": {"method": {"name": "r²SCAN supercell at one k-point, searched from several starting structures in PBEsol, corrected for its size, and set against HSE06's band edges, with the energies of the states that are stable or nearly so from a larger supercell of 280 atoms", "program": "VASP 6.6.1 for the supercells and the alignment of the band edges, and our DFT code for the host's permittivities, gap in HSE06 and competing phases, with our own scripts for the search, the relaxations and the size correction", "known_error": "As it's run here, against 33 measured levels of 4d and 5d metals on a site (21 in Si or Ge), this method was 0.18 eV off on average, or 14% of the gap (35% at worst), and mostly too high, where guessing mid-gap is 26% off. Any that it didn't find in the gap (5) count as at its edge. That passed our mark. The tests of the method as it's run here weren't blind: the calculation, and our rules for which values count, were refined after results on those cases had been seen, though nothing was fitted to them. Formation energies were checked only for 8 interstitial 3d metals in Si, and were 0.43 eV (16%) from measured ones on average, and mostly too low.", "formation_energies": "They are VASP's, all lowered by 0.18 eV, which is our DFT code's difference from it on single points at a charge of 0, each with its own elements. That is because VASP's PAW files here are lighter."}, "values": {"host_band_gap_in_HSE06_eV": 5.79, "stable_charges": [3, 2, 1, 0, -1, -2, -3], "transition_levels": [{"charges": "+3/+2", "above_valence_band_eV": 0.04, "below_conduction_band_eV": 5.75}, {"charges": "+2/+1", "above_valence_band_eV": 1.01, "below_conduction_band_eV": 4.78}, {"charges": "+1/0", "above_valence_band_eV": 1.97, "below_conduction_band_eV": 3.82}, {"charges": "0/-1", "above_valence_band_eV": 3.8, "below_conduction_band_eV": 1.99}, {"charges": "-1/-2", "above_valence_band_eV": 4.92, "below_conduction_band_eV": 0.87}, {"charges": "-2/-3", "above_valence_band_eV": 5.7, "below_conduction_band_eV": 0.09}], "formation_energy_with_fermi_level_at_valence_band_top_eV": {"+3": 8.7, "+2": 8.74, "+1": 9.75, "0": 11.72, "-1": 15.53, "-2": 20.45, "-3": 26.14}, "formation_energy_with_fermi_level_in_mid_gap_eV": 11.72, "growth_for_these_energies": {"favours_the_defect": "most", "chemical_potentials_from_elements_at_0_K_eV": {"Pt": 0.0, "B": -1.6}, "in_equilibrium_with": ["N₂ gas at 1000 K and 1 bar", "elemental Pt"]}, "unpaired_electrons": {"+3": 0, "+2": 1, "+1": null, "0": 3, "-1": 2, "-2": 1, "-3": 0}, "capture_of_a_carrier": {"charge_before": -1, "captures": "hole", "zero_phonon_line_eV": 3.8, "relaxation_energy_eV": 0.52, "mean_phonon_energy_meV": 113, "huang_rhys_factor": 4.6, "classical_barrier_to_nonradiative_capture_eV": 5.11, "emission_peak_if_radiative_eV": 3.28, "emission_width_at_300_K_eV": 0.58}}, "bader_charges": {"method": "Bader's partition of r²SCAN's density in our DFT code, on VASP's structures and spins, in units of e. They are usually much smaller than formal charges.", "by_the_cell's_charge": {"+3": {"guest": 1.27, "atom_that_it_replaces": 2.26, "nearest_neighbours": [{"element": "N", "count": 4, "mean_charge": -1.63, "in_the_perfect_crystal": -2.26}]}, "+2": {"guest": 1.15, "atom_that_it_replaces": 2.26, "nearest_neighbours": [{"element": "N", "count": 4, "mean_charge": -1.73, "in_the_perfect_crystal": -2.26}]}, "+1": {"guest": 0.99, "atom_that_it_replaces": 2.26, "nearest_neighbours": [{"element": "N", "count": 4, "mean_charge": -1.85, "in_the_perfect_crystal": -2.26}]}, "0": {"guest": 0.83, "atom_that_it_replaces": 2.26, "nearest_neighbours": [{"element": "N", "count": 4, "mean_charge": -1.97, "in_the_perfect_crystal": -2.26}]}, "−1": {"guest": 0.59, "atom_that_it_replaces": 2.26, "nearest_neighbours": [{"element": "N", "count": 4, "mean_charge": -2.07, "in_the_perfect_crystal": -2.26}]}, "−2": {"guest": 0.32, "atom_that_it_replaces": 2.26, "nearest_neighbours": [{"element": "N", "count": 4, "mean_charge": -2.16, "in_the_perfect_crystal": -2.26}]}, "−3": {"guest": 0.05, "atom_that_it_replaces": 2.26, "nearest_neighbours": [{"element": "N", "count": 4, "mean_charge": -2.24, "in_the_perfect_crystal": -2.26}]}}}, "second_code": {"method": "Our DFT code repeated the stable states in r²SCAN as single points on VASP's structures and spins, with its own PAW files and its own energies of the elements. It then searched each for a lower electronic state, with the spin free and the atoms held. The structures, the band edges, any change in a larger supercell and any hydrogen-like estimate are taken from the first calculation, so those aren't checked.", "levels_above_valence_band": {"(+3/+2)": {"VASP_eV": 0.04, "dft_eV": 0.06, "difference_as_percent_of_the_gap": 0.4}, "(+2/+1)": {"VASP_eV": 1.01, "dft_eV": 1.03, "difference_as_percent_of_the_gap": 0.3}, "(+1/0)": {"VASP_eV": 1.97, "dft_eV": 1.98, "difference_as_percent_of_the_gap": 0.1}, "(0/−1)": {"VASP_eV": 3.8, "dft_eV": 3.8, "difference_as_percent_of_the_gap": -0.1}, "(−1/−2)": {"VASP_eV": 4.92, "dft_eV": 4.91, "difference_as_percent_of_the_gap": -0.1}, "(−2/−3)": {"VASP_eV": 5.7, "dft_eV": 5.7, "difference_as_percent_of_the_gap": -0.1}}, "formation_energy_from_the_elements_in_mid_gap": {"VASP_eV": 13.51, "dft_eV": 13.32, "difference_as_percent": -1.3}, "search_by_charge": {"+3": "It found no state more than 0.05 eV lower.", "+2": "It found no state more than 0.05 eV lower.", "+1": "It found no state more than 0.05 eV lower.", "0": "It found no state more than 0.05 eV lower.", "−1": "It found no state more than 0.05 eV lower.", "−2": "It found no state more than 0.05 eV lower.", "−3": "It found no state more than 0.05 eV lower."}}, "g0w0": {"method": "Our DFT code ran G₀W₀ from r²SCAN, without spin–orbit coupling, on the host's own cell, with a k-mesh of 6×6×6, and on the defect's closed shells, with the supercell's 128 sites and one k-point. A closed shell's quasiparticle gives the level with the atoms held, and our own code corrects that for the cell's size, taking its charge as a point. VASP's energy of the relaxation that follows is added where an electron leaves, and subtracted where one arrives. A level that takes several electrons at once is the mean of its steps. These levels weren't converged in the cell's size or checked against measurements, and a d or f level can depend strongly on the functional from which G₀W₀ starts.", "host's_gap_eV": 6.64, "levels": {"(+3/+2)": {"r²SCAN's_level_as_percent_of_HSE06's_gap": 1, "G₀W₀'s_level_above_its_valence_band_eV": 0.01, "as_percent_of_its_gap": 0, "steps": [{"from_charge": 3, "to_charge": 2, "G₀W₀'s_level_with_the_atoms_held_eV": 0.36, "r²SCAN's_relaxation_energy_eV": 0.47, "change_in_a_larger_supercell_eV": 0.13}]}, "(−2/−3)": {"r²SCAN's_level_as_percent_of_HSE06's_gap": 98, "G₀W₀'s_level_above_its_valence_band_eV": 6.16, "as_percent_of_its_gap": 93, "steps": [{"from_charge": -3, "to_charge": -2, "G₀W₀'s_level_with_the_atoms_held_eV": 6.01, "r²SCAN's_relaxation_energy_eV": 0.44, "change_in_a_larger_supercell_eV": -0.3}]}}}}, "HSE06": {"method": {"name": "HSE06 supercell at one k-point, with the atoms relaxed from where r²SCAN left them after a search in PBEsol, and corrected for its size, with r²SCAN's changes of energy in a larger supercell of 280 atoms", "program": "Our DFT code, after the semilocal runs in VASP 6.6.1, with our own scripts for the search, the relaxations and the size correction", "known_error": "As it's run here, against 33 measured levels of 4d and 5d metals on a site (21 in Si or Ge), this method was 0.12 eV off on average, or 10% of the gap (32% at worst), and mostly too high, where guessing mid-gap is 26% off. Any that it didn't find in the gap (6) count as at its edge. That passed our mark. The tests of the method as it's run here weren't blind: the calculation, and our rules for which values count, were refined after results on those cases had been seen, though nothing was fitted to them."}, "values": {"host_band_gap_eV": 5.79, "stable_charges": [2, 1, 0, -1, -2, -3], "transition_levels": [{"charges": "+2/+1", "above_valence_band_eV": 0.62, "below_conduction_band_eV": 5.17}, {"charges": "+1/0", "above_valence_band_eV": 1.77, "below_conduction_band_eV": 4.02}, {"charges": "0/-1", "above_valence_band_eV": 3.56, "below_conduction_band_eV": 2.23}, {"charges": "-1/-2", "above_valence_band_eV": 4.74, "below_conduction_band_eV": 1.05}, {"charges": "-2/-3", "above_valence_band_eV": 5.6, "below_conduction_band_eV": 0.19}], "capture_of_a_carrier": {"charge_before": -1, "captures": "hole", "zero_phonon_line_eV": 3.56, "relaxation_energy_eV": 0.51, "mean_phonon_energy_meV": 118, "huang_rhys_factor": 4.3, "classical_barrier_to_nonradiative_capture_eV": 4.54, "emission_peak_if_radiative_eV": 3.05, "emission_width_at_300_K_eV": 0.59}}}, "DD-RSH-CAM": {"method": {"name": "DD-RSH-CAM supercell at one k-point, with the atoms relaxed from where r²SCAN left them after a search in PBEsol, and corrected for its size, with r²SCAN's changes of energy in a larger supercell of 280 atoms", "program": "Our DFT code, after the semilocal runs in VASP 6.6.1, with our own scripts for the search, the relaxations and the size correction", "known_error": "As it's run here, against 31 measured levels of 4d and 5d metals on a site (21 in Si or Ge), this method was 0.17 eV off on average, or 13% of the gap (32% at worst), and mostly too high, where guessing mid-gap is 25% off. Any that it didn't find in the gap (6) count as at its edge. That passed our mark. It gave no value for 2 more. The tests of the method as it's run here weren't blind: the calculation, and our rules for which values count, were refined after results on those cases had been seen, though nothing was fitted to them."}, "values": {"host_band_gap_eV": 6.54, "stable_charges": [3, 2, 1, 0, -1, -2, -3], "transition_levels": [{"charges": "+3/+2", "above_valence_band_eV": 0.05, "below_conduction_band_eV": 6.49}, {"charges": "+2/+1", "above_valence_band_eV": 1.04, "below_conduction_band_eV": 5.5}, {"charges": "+1/0", "above_valence_band_eV": 2.08, "below_conduction_band_eV": 4.46}, {"charges": "0/-1", "above_valence_band_eV": 4.05, "below_conduction_band_eV": 2.49}, {"charges": "-1/-2", "above_valence_band_eV": 5.25, "below_conduction_band_eV": 1.29}, {"charges": "-2/-3", "above_valence_band_eV": 6.12, "below_conduction_band_eV": 0.42}], "capture_of_a_carrier": {"charge_before": -1, "captures": "hole", "zero_phonon_line_eV": 4.05, "relaxation_energy_eV": 0.53, "mean_phonon_energy_meV": 119, "huang_rhys_factor": 4.4, "classical_barrier_to_nonradiative_capture_eV": 5.84, "emission_peak_if_radiative_eV": 3.52, "emission_width_at_300_K_eV": 0.6}}}}, "agreement": "The functionals r²SCAN, HSE06 and DD-RSH-CAM agree that this defect can turn positive (a donor level) or negative (an acceptor level), but not on its charges: in r²SCAN and DD-RSH-CAM it is stable at a charge of +3, +2, +1, 0, −1, −2 and −3; in HSE06 at +2, +1, 0, −1, −2 and −3. A level counts here however deep it is, and needn't dope the crystal. Of the levels that can be compared, (+2/+1) differs most: r²SCAN, HSE06 and DD-RSH-CAM put it 17%, 11% and 16% of the way up their gaps, and differ by 6% of the gap. These results aren't independent: the hybrids start from r²SCAN's structures and spins, or from each other's, and try no other charge, and r²SCAN takes HSE06's band edges. At a charge of +1 their spins differ, with a net moment of 2 μB in r²SCAN, 0 μB in HSE06 and 0 μB in DD-RSH-CAM.", "formation_energy_from_the_elements_in_mid_gap": {"about": "The guest comes from its element at 0 K, and any atom that it replaces returns to its own, so no compound limits their chemical potentials. The Fermi level is in the middle of HSE06's gap, and each method has its own lowest charge there. The elements have r²SCAN's structures and magnetic orders in each method, but for weak moments and moves worth under 0.05 eV, and any change that r²SCAN found in a larger supercell is added in each. Unless it's noted otherwise, the r²SCAN and rev-vdW-DF2 values are VASP's, shifted by our DFT code's difference from it on single points in r²SCAN. The HSE06 value comes from the same code and supercells as its levels, with no dispersion forces. The rev-vdW-DF2 value comes from single points in VASP on r²SCAN's structures and spins, at each charge within 0.5 eV of the lowest in r²SCAN. HSE06's and rev-vdW-DF2's formation energies haven't been checked against measurements. HSE06's value rests on elemental Pt, and a hybrid is poorly suited to a metal with partly filled d bands.", "r²SCAN": {"program": "VASP, shifted towards our DFT code", "charge": 0, "energy_eV": 13.32}, "HSE06": {"program": "our DFT code", "charge": 0, "energy_eV": 13.07, "by_charge_with_fermi_level_at_valence_band_top_eV": {"+2": 10.69, "+1": 11.3, "0": 13.07, "−1": 16.64, "−2": 21.38, "−3": 26.98}}, "rev-vdW-DF2": {"program": "VASP, shifted towards our DFT code", "charge": 0, "energy_eV": 13.3}, "agreement": {"on_the_sign": "they agree", "spread_eV": 0.25, "spread_as_percent_of_the_mean_size": 2}}, "explaining_quantities": {"about": "These are for the first supercell, and the charges that came out stable, except those whose energy is only an estimate. Each functional relaxes from the last one's structure, and stops once it's predicted to gain under 8 meV more (16 in r²SCAN, after its first step), so distances may be a few hundredths of an Å off its own minimum, or still the last one's. One k-point can split bonds that should be equal, by as much as 6% for a soft centre in a narrow gap, and so a splitting of that size doesn't show a real distortion. A guest's move off its site may be false too. Orbitals are Kohn–Sham ones at the supercell's one k-point, which misses the band edges, and count from that functional's own valence-band top with no correction for the cell's charge, so they aren't transition levels. The nearest atoms needn't all be bonded.", "host_band_edges_on_r²SCAN's_structure_with_the_mean_potentials_aligned": {"r²SCAN": {"valence_band_top_eV": 0.0, "conduction_band_bottom_eV": 4.98}, "HSE06": {"valence_band_top_eV": -0.7, "conduction_band_bottom_eV": 5.09}}, "host_static_permittivity_in_r²SCAN_principal_values": [6.9, 6.9, 6.9], "r²SCAN": {"moments_and_shares": "within VASP's atomic spheres", "nearest_atoms_of_the_replaced_atom_Å": {"N": [1.56, 1.56, 1.56, 1.56]}, "by_charge": {"+3": {"nearest_atoms_Å": {"N": [1.85, 1.85, 1.86, 1.86]}, "guest_off_its_site_Å": 0.05, "largest_move_of_a_host_atom_Å": 0.31, "the_cell's_moment_μB": 0, "highest_filled_orbital": {"eV": -0.42, "percent_on_the_guest": 2}, "lowest_empty_orbital": {"eV": 0.57, "percent_on_the_guest": 48}}, "+2": {"nearest_atoms_Å": {"N": [1.85, 1.87, 1.87, 1.88]}, "guest_off_its_site_Å": 0.05, "largest_move_of_a_host_atom_Å": 0.34, "the_cell's_moment_μB": 1, "moment_on_the_guest_μB": 0.42, "highest_filled_orbital": {"eV": 0.45, "percent_on_the_guest": 46}, "lowest_empty_orbital": {"eV": 1.13, "percent_on_the_guest": 47}}, "+1": {"is_settled": false, "no_atom_moved_in_this_functional": true, "nearest_atoms_Å": {"N": [1.88, 1.88, 1.9, 1.9]}, "guest_off_its_site_Å": 0.03, "largest_move_of_a_host_atom_Å": 0.34, "the_cell's_moment_μB": 2, "moment_on_the_guest_μB": 0.86, "highest_filled_orbital": {"eV": 1.23, "percent_on_the_guest": 44}, "lowest_empty_orbital": {"eV": 1.55, "percent_on_the_guest": 48}}, "0": {"nearest_atoms_Å": {"N": [1.89, 1.91, 1.91, 1.92]}, "guest_off_its_site_Å": 0.01, "largest_move_of_a_host_atom_Å": 0.35, "the_cell's_moment_μB": 3, "moment_on_the_guest_μB": 1.33, "highest_filled_orbital": {"eV": 1.8, "percent_on_the_guest": 47}, "lowest_empty_orbital": {"eV": 2.93, "percent_on_the_guest": 57}}, "-1": {"nearest_atoms_Å": {"N": [1.91, 1.92, 1.95, 1.95]}, "guest_off_its_site_Å": 0.12, "largest_move_of_a_host_atom_Å": 0.41, "the_cell's_moment_μB": 2, "moment_on_the_guest_μB": 0.92, "highest_filled_orbital": {"eV": 2.82, "percent_on_the_guest": 58}, "lowest_empty_orbital": {"eV": 3.65, "percent_on_the_guest": 57}}, "-2": {"nearest_atoms_Å": {"N": [1.94, 1.94, 1.96, 1.97]}, "guest_off_its_site_Å": 0.03, "largest_move_of_a_host_atom_Å": 0.42, "the_cell's_moment_μB": 1, "moment_on_the_guest_μB": 0.47, "highest_filled_orbital": {"eV": 3.59, "percent_on_the_guest": 58}, "lowest_empty_orbital": {"eV": 4.05, "percent_on_the_guest": 57}}, "-3": {"nearest_atoms_Å": {"N": [1.96, 1.97, 1.98, 1.98]}, "guest_off_its_site_Å": 0.02, "largest_move_of_a_host_atom_Å": 0.41, "the_cell's_moment_μB": 0, "highest_filled_orbital": {"eV": 3.94, "percent_on_the_guest": 56}, "lowest_empty_orbital": {"eV": 6.09, "percent_on_the_guest": 6}}}}, "HSE06": {"moments_and_shares": "Hirshfeld's and Voronoi's, in our DFT code", "nearest_atoms_of_the_replaced_atom_Å": {"N": [1.56, 1.56, 1.56, 1.56]}, "by_charge": {"+2": {"nearest_atoms_Å": {"N": [1.86, 1.86, 1.86, 1.86]}, "guest_off_its_site_Å": 0.07, "largest_move_of_a_host_atom_Å": 0.34, "the_cell's_moment_μB": 1, "moment_on_the_guest_μB": 0.38, "highest_filled_orbital": {"eV": 0.3, "percent_on_the_guest": 30}, "lowest_empty_orbital": {"eV": 1.98, "percent_on_the_guest": 34}}, "+1": {"nearest_atoms_Å": {"N": [1.85, 1.86, 1.9, 1.9]}, "guest_off_its_site_Å": 0.26, "largest_move_of_a_host_atom_Å": 0.43, "the_cell's_moment_μB": 0, "highest_filled_orbital": {"eV": 0.9, "percent_on_the_guest": 32}, "lowest_empty_orbital": {"eV": 2.77, "percent_on_the_guest": 36}}, "0": {"nearest_atoms_Å": {"N": [1.9, 1.9, 1.9, 1.9]}, "guest_off_its_site_Å": 0.0, "largest_move_of_a_host_atom_Å": 0.34, "the_cell's_moment_μB": 3, "moment_on_the_guest_μB": 1.31, "highest_filled_orbital": {"eV": 1.76, "percent_on_the_guest": 33}, "lowest_empty_orbital": {"eV": 3.83, "percent_on_the_guest": 39}}, "-1": {"nearest_atoms_Å": {"N": [1.91, 1.91, 1.94, 1.94]}, "guest_off_its_site_Å": 0.11, "largest_move_of_a_host_atom_Å": 0.41, "the_cell's_moment_μB": 2, "moment_on_the_guest_μB": 0.93, "highest_filled_orbital": {"eV": 2.81, "percent_on_the_guest": 40}, "lowest_empty_orbital": {"eV": 4.62, "percent_on_the_guest": 40}}, "-2": {"nearest_atoms_Å": {"N": [1.93, 1.93, 1.95, 1.95]}, "guest_off_its_site_Å": 0.03, "largest_move_of_a_host_atom_Å": 0.41, "the_cell's_moment_μB": 1, "moment_on_the_guest_μB": 0.48, "highest_filled_orbital": {"eV": 3.67, "percent_on_the_guest": 40}, "lowest_empty_orbital": {"eV": 5.1, "percent_on_the_guest": 38}}, "-3": {"nearest_atoms_Å": {"N": [1.95, 1.95, 1.96, 1.96]}, "guest_off_its_site_Å": 0.02, "largest_move_of_a_host_atom_Å": 0.4, "the_cell's_moment_μB": 0, "highest_filled_orbital": {"eV": 4.15, "percent_on_the_guest": 39}, "lowest_empty_orbital": {"eV": 6.91, "percent_on_the_guest": 2}}}}, "DD-RSH-CAM": {"moments_and_shares": "Hirshfeld's and Voronoi's, in our DFT code", "nearest_atoms_of_the_replaced_atom_Å": {"N": [1.56, 1.56, 1.56, 1.56]}, "by_charge": {"+3": {"nearest_atoms_Å": {"N": [1.84, 1.84, 1.85, 1.85]}, "guest_off_its_site_Å": 0.04, "largest_move_of_a_host_atom_Å": 0.3, "the_cell's_moment_μB": 0, "highest_filled_orbital": {"eV": -0.46, "percent_on_the_guest": 1}, "lowest_empty_orbital": {"eV": 2.24, "percent_on_the_guest": 34}}, "+2": {"nearest_atoms_Å": {"N": [1.86, 1.86, 1.86, 1.86]}, "guest_off_its_site_Å": 0.07, "largest_move_of_a_host_atom_Å": 0.34, "the_cell's_moment_μB": 1, "moment_on_the_guest_μB": 0.37, "highest_filled_orbital": {"eV": 0.23, "percent_on_the_guest": 29}, "lowest_empty_orbital": {"eV": 2.79, "percent_on_the_guest": 34}}, "+1": {"nearest_atoms_Å": {"N": [1.85, 1.86, 1.9, 1.9]}, "guest_off_its_site_Å": 0.25, "largest_move_of_a_host_atom_Å": 0.43, "the_cell's_moment_μB": 0, "highest_filled_orbital": {"eV": 0.86, "percent_on_the_guest": 30}, "lowest_empty_orbital": {"eV": 3.63, "percent_on_the_guest": 36}}, "0": {"nearest_atoms_Å": {"N": [1.9, 1.9, 1.9, 1.91]}, "guest_off_its_site_Å": 0.0, "largest_move_of_a_host_atom_Å": 0.34, "the_cell's_moment_μB": 3, "moment_on_the_guest_μB": 1.34, "highest_filled_orbital": {"eV": 1.66, "percent_on_the_guest": 32}, "lowest_empty_orbital": {"eV": 4.76, "percent_on_the_guest": 38}}, "-1": {"nearest_atoms_Å": {"N": [1.91, 1.91, 1.94, 1.94]}, "guest_off_its_site_Å": 0.11, "largest_move_of_a_host_atom_Å": 0.41, "the_cell's_moment_μB": 2, "moment_on_the_guest_μB": 0.96, "highest_filled_orbital": {"eV": 2.83, "percent_on_the_guest": 38}, "lowest_empty_orbital": {"eV": 5.55, "percent_on_the_guest": 40}}, "-2": {"nearest_atoms_Å": {"N": [1.93, 1.93, 1.95, 1.95]}, "guest_off_its_site_Å": 0.03, "largest_move_of_a_host_atom_Å": 0.41, "the_cell's_moment_μB": 1, "moment_on_the_guest_μB": 0.51, "highest_filled_orbital": {"eV": 3.74, "percent_on_the_guest": 40}, "lowest_empty_orbital": {"eV": 6.04, "percent_on_the_guest": 38}}, "-3": {"nearest_atoms_Å": {"N": [1.95, 1.95, 1.97, 1.97]}, "guest_off_its_site_Å": 0.02, "largest_move_of_a_host_atom_Å": 0.4, "the_cell's_moment_μB": 0, "highest_filled_orbital": {"eV": 4.22, "percent_on_the_guest": 38}, "lowest_empty_orbital": {"eV": 7.69, "percent_on_the_guest": 2}}}}}, "structure": {"host": {"relaxed_in": "r²SCAN", "relaxed_by": "our DFT code", "cell": {"a": 3.61}, "sites": [["B", "4a", 0, 0, 0], ["N", "4c", 0.25, 0.25, 0.25]], "starting_structure": "a measured one from the Crystallography Open Database"}, "defect_in_r²SCAN": {"supercell_vectors_Å": [[-7.219, 0.0, 7.219], [0.0, 7.219, 7.219], [-7.219, 7.219, 0.0]], "the_16_nearest_atoms_from_the_guest_by_charge_Å": {"+3": [["N", 1.09, 1.09, 1.02], ["N", -1.09, -1.09, 1.02], ["N", 1.05, -1.05, -1.11], ["N", -1.06, 1.05, -1.11], ["B", 1.88, -0.01, 1.82], ["B", 0.01, -1.88, 1.82], ["B", -1.88, 0.01, 1.82], ["B", -0.01, 1.88, 1.82], ["B", 1.87, -1.87, -0.04], ["B", -1.87, 1.87, -0.04], ["B", 1.87, 1.87, -0.08], ["B", -1.87, -1.87, -0.07], ["B", 1.86, 0.02, -1.92], ["B", 0.02, 1.86, -1.92], ["B", -1.87, -0.02, -1.92], ["B", -0.02, -1.86, -1.92]], "+2": [["N", -1.05, -1.05, 1.1], ["N", 1.06, 1.07, 1.11], ["N", 1.12, -1.11, -1.01], ["N", -1.11, 1.13, -1.01], ["B", 0.02, -1.87, -1.81], ["B", -1.87, 0.02, -1.81], ["B", 1.88, 0.0, -1.81], ["B", -0.01, 1.88, -1.81], ["B", -1.86, -1.85, 0.04], ["B", 1.86, 1.87, 0.04], ["B", 1.88, -1.88, 0.05], ["B", 0.01, -1.86, 1.91], ["B", -1.86, 0.02, 1.91], ["B", -1.88, 1.89, 0.05], ["B", 1.87, 0.0, 1.91], ["B", 0.0, 1.87, 1.91]], "+1, not settled": [["N", 1.12, 1.11, 1.03], ["N", -1.12, -1.12, 1.03], ["N", 1.1, -1.1, -1.09], ["N", -1.1, 1.1, -1.09], ["B", 1.86, 0.01, 1.81], ["B", 0.01, 1.86, 1.81], ["B", -1.86, -0.01, 1.81], ["B", -0.01, -1.86, 1.81], ["B", 1.86, -0.01, -1.87], ["B", -0.01, 1.86, -1.87], ["B", 0.01, -1.86, -1.87], ["B", -1.86, 0.01, -1.87], ["B", 1.87, -1.87, -0.04], ["B", -1.87, 1.87, -0.04], ["B", 1.87, 1.87, -0.04], ["B", -1.87, -1.87, -0.04]], "0": [["N", 1.09, 1.09, 1.09], ["N", 1.1, -1.1, -1.11], ["N", -1.1, 1.1, -1.11], ["N", -1.11, -1.11, 1.1], ["B", 0.02, 1.85, 1.85], ["B", 1.85, 0.02, 1.85], ["B", 1.85, 1.85, 0.02], ["B", -1.86, 1.85, -0.03], ["B", 1.85, -1.86, -0.03], ["B", -1.86, -0.03, 1.85], ["B", 1.85, -0.03, -1.86], ["B", -0.03, 1.85, -1.86], ["B", -0.03, -1.86, 1.85], ["B", 0.02, -1.86, -1.86], ["B", -1.86, 0.02, -1.86], ["B", -1.86, -1.86, 0.02]], "-1": [["N", -1.15, 1.16, -0.99], ["N", 1.16, -1.17, -0.98], ["N", 1.09, 1.08, 1.2], ["N", -1.08, -1.09, 1.2], ["B", -0.04, 1.85, -1.72], ["B", -1.85, 0.04, -1.72], ["B", 1.85, -0.05, -1.72], ["B", 0.05, -1.86, -1.72], ["B", 1.84, 1.83, 0.14], ["B", -1.83, -1.85, 0.14], ["B", -1.85, 1.85, 0.09], ["B", 1.86, -1.86, 0.09], ["B", -1.83, -0.03, 1.94], ["B", 0.03, 1.83, 1.94], ["B", 1.84, 0.02, 1.94], ["B", -0.02, -1.84, 1.94]], "-2": [["N", 1.09, 1.1, 1.16], ["N", -1.09, -1.1, 1.16], ["N", 1.14, -1.15, -1.12], ["N", -1.14, 1.15, -1.12], ["B", -1.83, 0.04, -1.81], ["B", 1.83, -0.04, -1.81], ["B", 1.82, -1.82, -0.01], ["B", -1.82, 1.82, -0.01], ["B", 0.04, -1.83, -1.81], ["B", -0.04, 1.83, -1.81], ["B", -1.82, -1.82, 0.07], ["B", 1.82, 1.83, 0.07], ["B", -1.82, -0.02, 1.86], ["B", 1.82, 0.02, 1.86], ["B", -0.02, -1.83, 1.86], ["B", 0.02, 1.83, 1.86]], "-3": [["N", 1.14, -1.14, -1.12], ["N", -1.14, 1.15, -1.12], ["N", 1.13, 1.13, 1.16], ["N", -1.13, -1.13, 1.16], ["B", 0.03, -1.81, -1.79], ["B", 1.81, -0.03, -1.79], ["B", -0.03, 1.81, -1.79], ["B", -1.81, 0.03, -1.79], ["B", 1.81, -1.81, -0.01], ["B", -1.81, 1.81, -0.01], ["B", -1.81, -1.81, 0.05], ["B", 1.81, 1.81, 0.05], ["B", 0.03, 1.81, 1.84], ["B", 1.81, 0.03, 1.84], ["B", -0.03, -1.81, 1.84], ["B", -1.81, -0.03, 1.84]]}}}, "notes": {"on all the methods": ["Charges from +3 to −3 were calculated, in a supercell of 128 atoms whose images lie 10.2 Å apart. There, at one mean-value k-point, away from Γ, VASP relaxed 52 defect structures with PBEsol, and then, with r²SCAN, the best at each charge that the defect held. A relaxation stops, often at its first step in the second functional, once it is predicted to gain under 4 meV more in the first or 8 meV in the second (16 after its first step), and that gain is counted. One that runs out of steps may have up to 50 meV left. The size correction (after Kumagai and Oba) uses a static permittivity of 6.9. Of the structures in PBEsol, 28 began from random distortions, at charges of +3, +2, +1, 0, −1, −2 and −3. Where PBEsol left other forms near the best there, the lowest few were relaxed in r²SCAN too. That stage found no clearly lower state that is counted.", "At a charge of −3 the larger supercell changed the energy by far more than is usual, so the two cells may have relaxed to different structures, and the energies and levels there are less sure.", "Only the nearest neighbours are listed, so longer bonds may be left out.", "Every value leaves out spin–orbit coupling, which in r²SCAN hardly changes the host's gap. It is strong in the 5d shell of Pt, so any level or spin that involves that shell is less sure.", "The host was relaxed with its symmetry kept. On a coarser k-mesh that both codes took, VASP's gap with the supercell's PAW files differs from our DFT code's in HSE06 by −0.008 eV (−0.1%), and in DD-RSH-CAM by −0.005 eV (−0.1%).", "DD-RSH-CAM's share of exact exchange comes from the electronic permittivity in r²SCAN, and wasn't made self-consistent. Fitted to the screening in the random-phase approximation on r²SCAN's bands, its inverse range is 1.65 Å⁻¹.", "The search can still miss a lower structure. In 91 settled defects of a random sample, twelve further random starting structures at each charge that they held lowered the least energy at some Fermi level by over 0.1 eV in 11, in r²SCAN's first supercell. The median of those falls was 0.4 eV (17% of the gap), and the largest 1.9 eV. Counting unstable charges too, 27 of 424 states fell by over 0.1 eV. This record's values include no such further random structures.", "To scale any error here, 0.1 eV is 1.7% of this crystal's gap in HSE06. The tests and other runs of ours that the methods' notes cite mostly used earlier builds of the programs."], "on r²SCAN": ["Aligned by the mean electrostatic potential, HSE06's valence-band top lies 0.70 eV below r²SCAN's, and its conduction-band bottom 0.11 eV above r²SCAN's, whose gap is 4.98 eV with the supercell's settings. Unless it is said below, a deep level stays put while those edges move, so its depth changes by that edge's shift.", "With r²SCAN, VASP also relaxed the states that are stable or nearly so in a larger supercell, of 280 atoms whose images lie 13.0 Å apart, and corrected them likewise. That changed their energies by −0.28 eV at +3, −0.15 eV at +2, −0.27 eV at +1, −0.35 eV at 0, −0.38 eV at −1, −0.55 eV at −2 and −0.85 eV at −3. The results include those changes, while the structures and the relaxation that follows a capture are the first cell's. Any other charge takes the change of the nearest one that was repeated. Counting from the valence-band top, the first cell alone gave (+2/+1) at 1.13 eV; (+1/0) at 2.05 eV; (0/−1) at 3.83 eV; (−1/−2) at 5.09 eV. A still larger cell might move (+3/+2), (+2/+1), (−1/−2), (−2/−3) and the formation energy by up to as much again, either way.", "At a charge of +1, with two unpaired electrons and 47% of the atoms' spin on one Pt, it has 4 N at 1.89 Å, where B had 4 N at 1.56 Å. At a charge of 0, with three unpaired electrons and 50% of the atoms' spin on one Pt, it has 4 N at 1.91 Å, where B had 4 N at 1.56 Å. At a charge of +2, with one unpaired electron and 46% of the atoms' spin on one Pt, it has 4 N at 1.87 Å, where B had 4 N at 1.56 Å. At a charge of +3, it has 4 N at 1.85 Å, where B had 4 N at 1.56 Å. At a charge of −1, with two unpaired electrons and 52% of the atoms' spin on one Pt, it has 4 N at 1.91 to 1.95 Å, where B had 4 N at 1.56 Å.", "At a charge of −1 the defect can capture a hole from the valence-band top, which frees 3.80 eV. The atoms then move, by 1.7 amu^½ Å in mass-weighted distance, and give 0.52 eV to phonons, so the emission peaks at 3.28 eV. Of that relaxation, 0.17 eV is the correction for the cell's size, mostly for the ions' polarisation beyond it. The motion and its forces are only those within the cell. By the forces that set off that motion, the phonons' mean energy is 113 meV, and so the Huang–Rhys factor is 4.6. That makes the band 0.57 eV wide at half its height in the cold, and 0.58 eV at 300 K. The two states' parabolas cross 5.1 eV up, which is the classical barrier to capture without light. Any error in HSE06's gap passes into these energies. Stiff modes rule the phonons' mean energy, so the Huang–Rhys factor is a lower bound. This isn't the light of a transition within Pt's own d or f shells, which wasn't calculated. In our tests of an earlier version of this method in GaN, emission peaks were 0.15 to 0.9 eV too low, or 4 to 26% of its gap.", "Where Pt has a partly filled d or f shell, its levels are less sure, since r²SCAN misplaces such a shell. The spin isn't settled, since in the first supercell, with no unpaired electrons the charge of +1 lies only about 0.01 eV higher than with two. That near the valence-band top, and at so high a charge, (+3/+2) may not lie in the gap at all, given the error of the correction for the cell's size. That near the conduction-band bottom, and at so high a charge, (−2/−3) may not lie in the gap at all, given the error of the correction for the cell's size.", "N₂ is taken as no richer than at 1000 K and 1 bar, and all else is at 0 K.", "The supercell's shape and volume were held, and the strain around this Pt reaches its images, so the formation energies may be too high or too low.", "The size correction reaches 3.4 eV in the first supercell, so the energy at a charge of +3, +2 and −3 is less sure. The level (+3/+2) lies inside r²SCAN's own valence band, and would leave the gap if it moved with that edge to HSE06's. The level (−2/−3) lies inside r²SCAN's own conduction band, and would leave the gap if it moved with that edge to HSE06's. Its structure at a charge of −2 and −3 isn't described here, and may differ by bonds that are broken or made. HSE06 often makes so wide a gap too narrow, by a few tenths of an eV or, in the widest, by over 2 eV, so levels may lie further from one edge or both than is given, and one just inside the true gap may be missed. The edges' error also passes into the formation energies of charged states, and of those with a shallow or localised carrier.", "The chemical potentials rest on energies at 0 K in r²SCAN, by our DFT code, of the elements, the host and any competing phases, each relaxed within its symmetry and searched for lower magnetic states in small cells. Those phases were picked from lists of known and predicted crystals by earlier calculations and learned potentials' estimates, so one may have been missed. Unmeasured cells that seem to be only the host with a little of the guest weren't counted."], "on HSE06": ["Our DFT code then relaxed the perfect cell and eight of the defect's structures in HSE06, on the same lattice. The perfect cell's atoms hardly moved. The valence-band top is the perfect cell's highest level, moved by HSE06's step from its k-point to the true top, and the gap of 5.8 eV is HSE06's by our DFT code.", "At each structure's end our DFT code searched for a lower electronic state, with the net spin free. The atoms were held in that search, so it can miss a state that is lower only once they have moved. For the states that count it found none more than 0.03 eV lower.", "With r²SCAN, VASP also relaxed the states that are stable or nearly so in a larger supercell, of 280 atoms whose images lie 13.0 Å apart, and corrected them likewise. That changed their energies by −0.28 eV at +3, −0.15 eV at +2, −0.27 eV at +1, −0.35 eV at 0, −0.38 eV at −1, −0.55 eV at −2 and −0.85 eV at −3. HSE06 wasn't run in that cell, and its energies at those charges are given the same changes. A still larger cell might move a level by up to as much again, either way. Any other charge takes the change of the nearest one that was repeated.", "As the Fermi level rises through the gap, the defect's charge goes from +2 to +1, then 0, then −1, then −2, then −3. (+2/+1) lies 0.62 eV above the valence-band top and 5.17 eV below the conduction-band bottom. (+1/0) lies 1.77 eV above the valence-band top and 4.02 eV below the conduction-band bottom. (0/−1) lies 3.56 eV above the valence-band top and 2.23 eV below the conduction-band bottom. (−1/−2) lies 4.74 eV above the valence-band top and 1.05 eV below the conduction-band bottom. (−2/−3) lies 5.60 eV above the valence-band top and 0.19 eV below the conduction-band bottom.", "Counting from the valence-band top, the study from r²SCAN's energies, in the same gap, has (+3/+2) at 0.04 eV; (+2/+1) at 1.01 eV; (+1/0) at 1.97 eV; (0/−1) at 3.80 eV; (−1/−2) at 4.92 eV; (−2/−3) at 5.70 eV.", "At a charge of +1, it has 4 N at 1.85 to 1.90 Å, where B had 4 N at 1.56 Å, and lies 0.3 Å off the site. At a charge of +2, with one unpaired electron and 72% of the atoms' spin on one Pt and two N, it has 4 N at 1.86 Å, where B had 4 N at 1.56 Å. At a charge of 0, with three unpaired electrons and 44% of the atoms' spin on one Pt, it has 4 N at 1.90 Å, where B had 4 N at 1.56 Å. At a charge of −1, with two unpaired electrons and 46% of the atoms' spin on one Pt, it has 4 N at 1.91 to 1.94 Å, where B had 4 N at 1.56 Å. At a charge of −2, with one unpaired electron and 49% of the atoms' spin on one Pt, it has 4 N at 1.94 Å, where B had 4 N at 1.56 Å.", "The defect's own relaxation in HSE06 gained 0.02 eV at +3, 0.02 eV at +2, 0.02 eV at +1, 0.01 eV at 0, 0.02 eV at −1, 0.01 eV at −2 and 0.02 eV at −3.", "At a charge of −1 the defect can capture a hole from the valence-band top, which frees 3.56 eV. The atoms then move, by 1.6 amu^½ Å in mass-weighted distance, and give 0.51 eV to phonons, so the emission peaks at 3.05 eV. Of that relaxation, 0.17 eV is the correction for the cell's size, mostly for the ions' polarisation beyond it. The motion and its forces are only those within the cell. By the forces that set off that motion, the phonons' mean energy is 118 meV, and so the Huang–Rhys factor is 4.3. That makes the band 0.58 eV wide at half its height in the cold, and 0.59 eV at 300 K. The two states' parabolas cross 4.5 eV up, which is the classical barrier to capture without light. Any error in HSE06's gap passes into these energies. Stiff modes rule the phonons' mean energy, so the Huang–Rhys factor is a lower bound. This isn't the light of a transition within Pt's own d or f shells, which wasn't calculated. This hybrid's light, as it's calculated here, wasn't checked against measurement.", "Where Pt has a partly filled d or f shell, its levels are less sure, since its starting structures and spins come from semilocal functionals, and a hybrid too can misplace such a shell. That near the conduction-band bottom, and at so high a charge, (−2/−3) may not lie in the gap at all, given the error of the correction for the cell's size.", "HSE06 often makes so wide a gap too narrow, by a few tenths of an eV or, in the widest, by over 2 eV, so levels may lie further from one edge or both than is given, and one just inside the true gap may be missed."], "on DD-RSH-CAM": ["Our DFT code then relaxed the perfect cell and eight of the defect's structures in DD-RSH-CAM, on the same lattice. The perfect cell's atoms hardly moved. The valence-band top is the perfect cell's highest level, moved by DD-RSH-CAM's step from its k-point to the true top, and the gap of 6.5 eV is DD-RSH-CAM's by our DFT code. DD-RSH-CAM's share of exact exchange falls from 100% at short range to 22% at long range, which is the inverse of the crystal's electronic permittivity, and is half way between at 0.3 Å.", "At each structure's end our DFT code searched for a lower electronic state, with the net spin free. The atoms were held in that search, so it can miss a state that is lower only once they have moved. For the states that count it found none more than 0.03 eV lower.", "With r²SCAN, VASP also relaxed the states that are stable or nearly so in a larger supercell, of 280 atoms whose images lie 13.0 Å apart, and corrected them likewise. That changed their energies by −0.28 eV at +3, −0.15 eV at +2, −0.27 eV at +1, −0.35 eV at 0, −0.38 eV at −1, −0.55 eV at −2 and −0.85 eV at −3. DD-RSH-CAM wasn't run in that cell, and its energies at those charges are given the same changes. A still larger cell might move a level by up to as much again, either way. Any other charge takes the change of the nearest one that was repeated.", "As the Fermi level rises through the gap, the defect's charge goes from +3 to +2, then +1, then 0, then −1, then −2, then −3. (+3/+2) lies 0.05 eV above the valence-band top and 6.49 eV below the conduction-band bottom. (+2/+1) lies 1.04 eV above the valence-band top and 5.50 eV below the conduction-band bottom. (+1/0) lies 2.08 eV above the valence-band top and 4.46 eV below the conduction-band bottom. (0/−1) lies 4.05 eV above the valence-band top and 2.49 eV below the conduction-band bottom. (−1/−2) lies 5.25 eV above the valence-band top and 1.29 eV below the conduction-band bottom. (−2/−3) lies 6.12 eV above the valence-band top and 0.42 eV below the conduction-band bottom.", "Counting from the valence-band top, the study from r²SCAN's energies, in HSE06's gap of 5.8 eV, has (+3/+2) at 0.04 eV; (+2/+1) at 1.01 eV; (+1/0) at 1.97 eV; (0/−1) at 3.80 eV; (−1/−2) at 4.92 eV; (−2/−3) at 5.70 eV. That puts (+3/+2) 5.75 eV, (+2/+1) 4.78 eV, (+1/0) 3.82 eV, (0/−1) 1.99 eV, (−1/−2) 0.87 eV and (−2/−3) 0.09 eV below HSE06's conduction-band bottom.", "At a charge of +1, it has 4 N at 1.85 to 1.90 Å, where B had 4 N at 1.56 Å, and lies 0.3 Å off the site. At a charge of +2, with one unpaired electron and 75% of the atoms' spin on one Pt and two N, it has 4 N at 1.86 Å, where B had 4 N at 1.56 Å. At a charge of 0, with three unpaired electrons and 45% of the atoms' spin on one Pt, it has 4 N at 1.90 Å, where B had 4 N at 1.56 Å. At a charge of +3, it has 4 N at 1.84 Å, where B had 4 N at 1.56 Å. At a charge of −1, with two unpaired electrons and 48% of the atoms' spin on one Pt, it has 4 N at 1.91 to 1.94 Å, where B had 4 N at 1.56 Å.", "The defect's own relaxation in DD-RSH-CAM gained 0.03 eV at +3, 0.02 eV at +2, 0.02 eV at +1, 0.01 eV at 0, 0.02 eV at −1, 0.01 eV at −2 and 0.02 eV at −3.", "At a charge of −1 the defect can capture a hole from the valence-band top, which frees 4.05 eV. The atoms then move, by 1.6 amu^½ Å in mass-weighted distance, and give 0.53 eV to phonons, so the emission peaks at 3.52 eV. Of that relaxation, 0.17 eV is the correction for the cell's size, mostly for the ions' polarisation beyond it. The motion and its forces are only those within the cell. By the forces that set off that motion, the phonons' mean energy is 119 meV, and so the Huang–Rhys factor is 4.4. That makes the band 0.59 eV wide at half its height in the cold, and 0.60 eV at 300 K. The two states' parabolas cross 5.8 eV up, which is the classical barrier to capture without light. Any error in DD-RSH-CAM's gap passes into these energies. Stiff modes rule the phonons' mean energy, so the Huang–Rhys factor is a lower bound. This isn't the light of a transition within Pt's own d or f shells, which wasn't calculated. This hybrid's light, as it's calculated here, wasn't checked against measurement.", "Where Pt has a partly filled d or f shell, its levels are less sure, since its starting structures and spins come from semilocal functionals, and a hybrid too can misplace such a shell. That near the valence-band top, and at so high a charge, (+3/+2) may not lie in the gap at all, given the error of the correction for the cell's size."]}, "run_times": ["HSE06 single point, with a search for lower states, in our DFT code, 2 runs (128 atoms): 215 to 254 s each on 8 vCPUs (AMD EPYC).", "HSE06 relaxation, with a search for lower states, in our DFT code, 9 runs (128 atoms): 81 to 1,877 s each on 8 vCPUs (AMD EPYC, Intel Xeon).", "HSE06 band edges of the host in our DFT code (2 atoms): 5 s on 16 vCPUs (AMD EPYC).", "DD-RSH-CAM single point, with a search for lower states, in our DFT code, 2 runs (128 atoms): 271 to 428 s each on 8 vCPUs (AMD EPYC).", "DD-RSH-CAM relaxation, with a search for lower states, in our DFT code, 9 runs (128 atoms): 178 to 3,928 s each on 8 vCPUs (AMD EPYC, Intel Xeon).", "DD-RSH-CAM band edges of the host in our DFT code (2 atoms): 8 s on 16 vCPUs (AMD EPYC).", "HSE06 single point of a reference in our DFT code, 2 runs (1 to 12 atoms): 16 to 19 s each on 8 vCPUs (AMD EPYC).", "r²SCAN single point, with a search for lower states, in our DFT code, 8 runs (128 atoms): 43 to 374 s each on 8 vCPUs (AMD EPYC, Intel Xeon).", "r²SCAN single point of a reference in our DFT code, 2 runs (1 to 12 atoms): 3 to 13 s each on 8 vCPUs (AMD EPYC, Intel Xeon).", "G₀W₀ of the host in our DFT code (2 atoms): 15 s on 16 vCPUs (Intel Xeon).", "G₀W₀ of a doped supercell in our DFT code, 2 runs (128 atoms): 75 to 413 s each on 16 vCPUs (Intel Xeon)."]}